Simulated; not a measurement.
{"film": "amorphous Ga–Zn oxide (Ga:Zn = 5:1)", "defect": "one H in an oxygen vacancy", "method": "Plane-wave PAW DFT in VASP 6.6.1, with the potentials In_d, Ga_d_GW, Zn, O and H, at 450 eV, in a periodic amorphous cell of about 72 metal atoms, made self-consistent at the one k-point (¼, ¼, ¼). Each run begins with a rough one in PBEsol, which in a charged cell gives a BRMIX warning, as it starts from neutral atoms. Every run is a single point at a structure that r²SCAN relaxed in our DFT code, in a cell that a learned potential had quenched. A defect's structure is a minimum from a search about one site. It needn't be the lowest there, nor its charge the stable one. The cell has one defect for about 100 O, and a uniform background cancels any charge. Its O are matched to the perfect film's by the least movement, which also names any vacant site, and a distance from the defect is from the nearest of that site and its H. r²SCAN and LAK are meta-GGAs, and HSE06 is a screened hybrid. A quadrupole coupling, as NMR sees it, is C_Q = eQV_zz/h, where V_zz is the largest principal value in size of the electric field gradient at the nucleus, with the atoms at rest and no spin. η is that tensor's asymmetry, from 0 to 1, and near 1 the sign of C_Q means little. Q is 2.85783 for ²H, −25.58 for ¹⁷O, 772 for ¹¹⁵In, 107 for ⁷¹Ga and 122 for ⁶⁷Zn, in mb (Pyykkö, Mol. Phys. 116, 1328, 2018), the last good to 8%. The cores are frozen, so their polarisation is left out. The atoms described are any H, any hydroxyl's O, the nearest metal to any H on metal and, where electrons are trapped, the nearby metal or pair of metals whose spheres gain most s electrons in r²SCAN. Beside an H, those must also match the metals that hold the electrons in our DFT code. If that leaves no O or no metal, the most changed one is added, which is that within 4 Å whose 1s level the defect moves most, up or down. In, Ga and Zn count as bonded to O within 2.65, 2.35 and 2.5 Å, and to H within 2.45, 2.2 and 2.25, and H to O within 1.3.", "film's_making": "The film is modelled by 8 cubic, periodic and stoichiometric cells of 174 atoms, with no surface and no hydrogen of their own. A learned potential cooled each from a melt, at 10 K/ps from 1,900 to 700 K, at no pressure. r²SCAN relaxed the cells to zero pressure, though a cube keeps a shear stress of about 1 GPa, and aged them: it put a vacancy (neutral, and +2) or a proton at each O, or a hydride beside each metal atom, relaxed, undid that and relaxed again, and kept any form that was over 0.04 eV lower with no O–O or metal–metal bond. A wider search can still find lower ones. A sputtered or ALD film isn't made so, and its structure may differ.", "known_errors": "Against PySCF's r²SCAN with all electrons in 11 small molecules, the gradients at In, Ga and Zn were on average 10 to 12% too small with the usual potentials, and 2 to 4% with semicore ones, which free the next s and p shells. With either they were about 4% too small at O, and 3% too large at H. In four cells of amorphous InGaZnO₄, semicore potentials raised In's by 10%, Ga's by 9% and Zn's by 4%. No value here is corrected for that. In five defects' cells with the usual potentials, a cutoff of 600 eV or four k-points moved an element's in r²SCAN by under 1% on average. No larger cell was tried, and no second code has repeated a film.", "lab_check": "Against seven measured couplings of Zn, Ga and O in crystalline oxides and hydroxides, r²SCAN's median miss was 20%, which misses our bar of 15%, LAK's 20% and HSE06's 18%. r²SCAN's were 20 to 26% too small at three Ga, 43% at the one Zn, and up to 17% too large at three O. With semicore potentials, which we tried afterwards, its median miss was 18%. We found none at In or H, or in a film.", "series": "Quadrupole couplings: single H atoms in oxygen vacancies in amorphous Ga–Zn oxide (Ga:Zn = 5:1)", "cell": {"name": "cell 6, site 113", "atoms_with_no_defect": "Ga60 Zn12 O102", "side_Å": 12.78, "film's_density_g/cm³": 5.2}, "charge": "−1", "hydrogen_is": "H on metal", "metals_about_the_vacant_site_in_the_perfect_film": "Ga3", "atoms_within_4_Å_of_the_defect_or_described_below,_by_their_numbers_in_this_cell,_xyz_in_Å": "the vacant site: 1.10 -0.62 -1.40; H 173: 0.00 0.00 0.00; Ga 59: 1.96 -1.31 -2.48; Ga 54: 1.67 0.82 -1.35; Ga 0: -0.65 -0.74 -1.26; Ga 27: 1.05 0.79 1.87; O 96: 1.76 1.60 0.38; O 127: -2.20 0.25 -1.08; O 73: 1.18 -1.05 1.93; O 104: -1.05 -2.40 -0.51; O 86: 1.04 -2.81 -3.01; O 79: 0.59 1.92 -2.39; O 161: 3.61 -1.77 -1.74; O 142: -1.24 -1.14 -3.03; O 152: 3.50 1.15 -1.66; O 158: -0.46 1.75 2.40; O 155: 2.58 -0.23 -4.02; O 77: -1.20 2.82 -0.05; Ga 56: -2.72 1.70 -0.13; O 83: 2.21 -3.24 0.18; Ga 14: 0.32 -3.54 -0.03; Zn 65: -0.47 -1.95 2.68; Ga 5: 2.75 -1.89 1.38; O 110: -2.12 -0.84 2.72; O 98: 3.95 -0.55 0.79; Ga 58: 4.72 -0.35 -0.93; Ga 24: -0.36 -2.34 -4.28; Ga 57: -0.24 3.35 -1.59; Ga 35: 4.03 0.81 -3.41; Zn 69: 0.81 1.78 -4.41; Ga 33: -1.70 0.80 3.42", "about_this_form": ["Its H is bonded as at charge +1, and metals nearby trap the two further electrons. Except in Ga-rich films with no In, such forms nearly always lie over their site's form at +1 in HSE06, even with the Fermi level at the conduction edge."], "nuclei": [{"nucleus": "²H of atom 173", "is": "an H on metal", "neighbours_(and_how_many_O_each_metal_has)": "Ga at 1.60 Å (3 O); nearest O at 2.41 and 2.46 Å", "C_Q_MHz": {"r²SCAN": 0.072, "LAK": 0.076, "HSE06": 0.073}, "η": {"r²SCAN": 0.14, "LAK": 0.13, "HSE06": 0.15}}, {"nucleus": "¹⁷O of atom 127", "is": "the most changed O within 4 Å", "neighbours_(and_how_many_O_each_metal_has)": "Ga at 1.82 Å (4 O), Ga at 1.85 Å (3 O), Ga at 1.86 Å (5 O)", "from_the_defect_Å": 2.46, "in_the_perfect_film": "Ga at 1.84 Å (4 O), Ga at 1.85 Å (4 O), Ga at 1.94 Å (5 O)", "moved_from_there_Å": 0.25, "in_the_perfect_film_in_r²SCAN": {"C_Q_MHz": 5.91, "η": 0.65}, "C_Q_MHz": {"r²SCAN": 4.64, "LAK": 4.3, "HSE06": 4.86}, "η": {"r²SCAN": 0.93, "LAK": 0.97, "HSE06": 0.9}}, {"nucleus": "⁷¹Ga of atom 0", "is": "the nearest metal to an H on metal", "neighbours": "O at 1.85, 1.87 and 1.92 Å; H at 1.60 Å; nearest metal Ga at 2.80 Å", "from_the_defect_Å": 1.6, "in_the_perfect_film": "O at 1.83, 1.83, 1.83 and 1.84 Å; nearest metal Ga at 2.76 Å", "moved_from_there_Å": 0.4, "in_the_perfect_film_in_r²SCAN": {"C_Q_MHz": 11.9, "η": 0.65}, "C_Q_MHz": {"r²SCAN": -25.2, "LAK": -25.0, "HSE06": -26.3}, "η": {"r²SCAN": 0.52, "LAK": 0.51, "HSE06": 0.53}}, {"nucleus": "⁷¹Ga of atom 59", "is": "a metal with a share of the trapped electrons", "neighbours": "O at 1.84, 1.87 and 1.98 Å; nearest metal Ga at 2.43 Å", "from_the_defect_Å": 1.54, "in_the_perfect_film": "O at 1.81, 1.83, 1.90 and 1.92 Å; nearest metal Ga at 2.79 Å", "moved_from_there_Å": 0.4, "s_electrons_gained_in_r²SCAN": 0.11, "in_the_perfect_film_in_r²SCAN": {"C_Q_MHz": -20.8, "η": 0.68}, "C_Q_MHz": {"r²SCAN": 20.6, "LAK": 21.2, "HSE06": 21.4}, "η": {"r²SCAN": 0.74, "LAK": 0.79, "HSE06": 0.76}}, {"nucleus": "⁷¹Ga of atom 54", "is": "a metal with a share of the trapped electrons", "neighbours": "O at 1.86, 1.88 and 1.90 Å; nearest metal Ga at 2.43 Å", "from_the_defect_Å": 1.55, "in_the_perfect_film": "O at 1.81, 1.82, 1.84 and 1.85 Å; nearest metal Ga at 3.00 Å", "moved_from_there_Å": 0.29, "s_electrons_gained_in_r²SCAN": 0.06, "in_the_perfect_film_in_r²SCAN": {"C_Q_MHz": -14.0, "η": 0.12}, "C_Q_MHz": {"r²SCAN": 17.9, "LAK": 18.3, "HSE06": 18.2}, "η": {"r²SCAN": 0.41, "LAK": 0.49, "HSE06": 0.42}}], "other_atoms_within_4_Å": {"columns": "the atom (and its neighbours), its distance from the defect in Å, C_Q in MHz in the perfect film in r²SCAN, the same here in r²SCAN, LAK and HSE06, and η here in r²SCAN", "rows": ["Ga 27 (4 O) 2.28 -11.8 13.5 13.7 14.1 0.84", "O 96 (Ga3) 2.41 6.07 6.23 5.86 6.44 0.15", "O 73 (Ga2Zn) 2.49 5.77 6.06 5.68 6.27 0.56", "O 104 (Ga3) 2.67 5.78 6.43 6.03 6.65 0.49", "O 86 (Ga3) 2.72 5.05 5.58 5.30 5.72 0.66", "O 79 (Ga2Zn) 2.77 5.77 5.46 5.08 5.67 0.49", "O 161 (Ga3) 2.78 4.66 4.68 4.46 4.76 0.04", "O 142 (Ga3) 2.91 5.82 6.53 6.16 6.72 0.45", "O 152 (Ga3) 2.99 4.01 3.48 3.28 3.52 0.38", "O 158 (Ga2Zn) 3.01 5.55 5.59 5.36 5.66 0.43", "O 155 (Ga3) 3.03 3.37 3.80 3.62 3.93 0.20", "O 77 (Ga3) 3.07 5.66 5.75 5.47 5.88 0.12", "Ga 56 (4 O) 3.21 13.6 13.1 13.1 13.6 0.44", "O 83 (Ga3) 3.25 6.51 6.39 6.07 6.55 0.21", "Ga 14 (4 O) 3.32 26.4 27.2 27.1 27.8 0.69", "Zn 65 (4 O) 3.35 15.9 13.2 13.4 13.5 0.65", "Ga 5 (4 O) 3.47 -15.4 -16.6 -16.6 -17.2 0.87", "O 110 (Ga2Zn) 3.55 6.24 6.23 5.89 6.41 0.06", "O 98 (Ga3) 3.59 4.50 4.61 4.33 4.78 0.42", "Ga 58 (6 O) 3.66 25.2 26.1 26.5 26.7 0.25", "Ga 24 (5 O) 3.66 -5.3 7.6 7.6 8.0 0.94", "Ga 57 (4 O) 3.71 16.2 16.8 16.8 17.3 0.24", "Ga 35 (4 O) 3.83 -18.7 -16.4 -16.4 -17.0 0.39", "Zn 69 (4 O, was 3 O) 3.86 36.9 30.0 30.8 30.4 0.86", "Ga 33 (4 O) 3.90 -13.5 -13.0 -13.0 -13.4 0.55"]}, "run_times": ["r²SCAN ground state, with core levels and field gradients, in VASP, 2 runs (174 atoms): 408 to 902 s each on 16 vCPUs (AMD EPYC).", "LAK ground state, with core levels and field gradients, in VASP (174 atoms): 772 s on 16 vCPUs (AMD EPYC).", "HSE06 ground state, with core levels and field gradients, in VASP (174 atoms): 3,826 s on 16 vCPUs (AMD EPYC)."]}